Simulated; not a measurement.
{"formula": "BaCuCrF7", "space_group": "Cc", "property": "magnetic ground state among collinear orders", "method": {"name": "r²SCAN+U (U = 1 eV on Cr)", "program": "dft", "known_error": "On oxides and halides with a U in our tests, it told rightly whether a magnet has a net moment or is an antiferromagnet in 158 of 184, missed measured ordered moments by 0.3 μB on average, and gave an order to 10 of 11 that really have none. Its competing phases and elements may have used any of our builds. Put on one zero, their energies agreed within 0.13 meV per atom in nine of ten, but about one magnetic run in fifty ended in another state."}, "notes": ["The moments are spins alone, and a site's is that within a sphere whose radius is about 0.4 of its atom's shortest bond.", "A label such as F1 counts that element's sites, in the structure's order."], "caution": "Some of these results are doubtful; see the notes after them.", "values": {"magnetic_order": "ferrimagnetic", "kind_of_order_is_decided_in_this_method": true, "net_moment_μB_per_formula_unit": 2.0, "magnetisation_T": 0.18, "site_moments_μB": {"Cu": -0.76, "Cr": 2.36, "F1": -0.03, "F2": -0.06, "F6": -0.08}, "list_of_orders": [{"order": "the ground state's order (spins opposed in all of the Cr–Cu pairs at 3.22 Å, none of the Cu–Cu pairs at 3.38 Å, all of the Cr–Cu pairs at 3.52 Å, none of the Cr–Cr pairs at 3.57 Å and all of the Cr–Cu pairs at 4.69 Å)", "energy_meV_per_magnetic_atom": -10.5}, {"order": "spins opposed in all of the Cr–Cu pairs at 3.22 Å, half of the Cu–Cu pairs at 3.38 Å, all of the Cr–Cu pairs at 3.52 Å, half of the Cr–Cr pairs at 3.57 Å and half of the Cr–Cu pairs at 4.69 Å", "energy_meV_per_magnetic_atom": -9.7}, {"order": "spins opposed in all of the Cr–Cu pairs at 3.22 Å, all of the Cu–Cu pairs at 3.38 Å, all of the Cr–Cu pairs at 3.52 Å, all of the Cr–Cr pairs at 3.57 Å and none of the Cr–Cu pairs at 4.69 Å", "energy_meV_per_magnetic_atom": -9.0}, {"order": "parallel spins", "energy_meV_per_magnetic_atom": 0}]}, "structure": {"cell": {"a": 10.661, "b": 10.007, "c": 5.553, "beta": 118.68}, "sites": [["Ba", "4a", 0, 0.1822, 0], ["Cu", "4a", 0.1854, 0.404, 0.6214], ["Cr", "4a", 0.3132, 0.1119, 0.8563], ["F", "4a", 0.0056, 0.316, 0.5121], ["F", "4a", 0.1239, 0.4246, 0.2226], ["F", "4a", 0.1285, 0.0483, 0.7382], ["F", "4a", 0.2612, 0.2714, 0.9744], ["F", "4a", 0.2628, 0.1994, 0.5212], ["F", "4a", 0.3685, 0.4594, 0.722], ["F", "4a", 0.3693, 0.0439, 0.224]], "relaxed_in": "r²SCAN+U (U = 1 eV on Cr)", "starting_structure": "a calculated one from the Open Quantum Materials Database"}, "ground_state": {"method": "r²SCAN+U", "program": "dft", "energy_above_hull_meV_per_atom": 13}, "notes_on_the_results": {"notes": ["By their coarse meshes of k-points, the list's energies can be several meV off.", "Another structure of this formula, one built by analogy with a form of BaCuFeF₇, in space group C2, lies 11 meV per atom below the crystal.", "Spins are opposed in all of the Cr–Cu pairs at 3.22 Å and in none of the Cu–Cu pairs at 3.38 Å.", "This is the lowest state found from 17 collinear starts. The list's distances and energies, per Cu or Cr atom, are from rougher runs with fewer k-points, on the structure relaxed from parallel spins. With the two compared states relaxed and with the full k-points, this state lies 10.8 meV per Cu or Cr atom below parallel spins. The list leaves out further states, from −7.1 up.", "The crystal has moments on Cu, which has no U, and in our tests on such compounds the gap in r²SCAN+U was typically a third of HSE06's."]}}